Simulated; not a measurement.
{"formula": "Sc2C", "space_group": "P-3m1", "property": "magnetic ordering temperature, exchange couplings and magnons", "method": {"name": "r²SCAN linear response, with a classical Monte Carlo", "program": "The DFT code and UppASD 6.0.2"}, "notes": ["The spins are turned slightly, with all the electrons free to relax, and the energy is mapped on E = −Σ J e·e over pairs of unit vectors, so a positive J favours parallel spins.", "The Curie–Weiss temperature is much rougher than an ordering temperature, and can have the wrong sign where couplings compete.", "A coupling's neighbours are the number of such pairs that an atom of its first site has, on average.", "The remaining notes are on the crystal's structure and ground state.", "A real form can lie above another if it is made at high pressure or temperature. DFT can also misrank two forms, as r²SCAN puts rutile above anatase, and hcp Co above bcc."], "caution": "Some of these results are doubtful; see the notes after them.", "structure": {"cell": {"a": 3.338, "c": 5.611}, "sites": [["Sc", "2d", "1/3", "2/3", 0.2185], ["C", "1a", 0, 0, 0]], "relaxed_in": "r²SCAN", "starting_structure": "a calculated one from the Materials Project"}, "values": {"neel_temperature_K": 106, "mean_field_temperature_K": 122, "curie_weiss_temperature_K": 37, "model_keeps_the_order": true, "magnon_bandwidth_meV": 345, "mean_spins_with_what_they_induce_μB": {"Sc": 0.21}, "chief_couplings": [{"pair": "Sc–Sc", "distance_Å": 3.12, "neighbours": 3, "spins": "parallel", "J_meV": 0.82}, {"pair": "Sc–Sc", "distance_Å": 3.34, "neighbours": 6, "spins": "parallel", "J_meV": 1.91}, {"pair": "Sc–Sc", "distance_Å": 3.7, "neighbours": 3, "spins": "opposed", "J_meV": 0.18}, {"pair": "Sc–Sc", "distance_Å": 4.57, "neighbours": 3, "spins": "parallel", "J_meV": 0.43}, {"pair": "Sc–Sc", "distance_Å": 4.98, "neighbours": 3, "spins": "opposed", "J_meV": -1.14}, {"pair": "Sc–Sc", "distance_Å": 5.61, "neighbours": 2, "spins": "opposed", "J_meV": -0.52}, {"pair": "Sc–Sc", "distance_Å": 5.66, "neighbours": 6, "spins": "parallel", "J_meV": 0.63}, {"pair": "Sc–Sc", "distance_Å": 6.0, "neighbours": 6, "spins": "opposed", "J_meV": -0.47}]}, "ground_state": {"method": "r²SCAN", "program": "dft", "energy_above_hull_meV_per_atom": 25, "magnetic_order": "antiferromagnetic"}, "notes_on_the_results": {"notes": ["The state that began with all its spins parallel has moments of quite other sizes, and lies 26 meV per spin above this order in r²SCAN, which is far more than in the model. So its spins don't follow the model, and none of these values can be relied on.", "No d or f shell in it has a moment of over 0.25 μB, so the model takes the atoms with the largest moments for its spins. Such moments needn't act as rigid spins, so its temperatures may be far off.", "In this calculation it is a metal.", "All of one atom's couplings add up to: Sc +31.6 meV. In such a sum each counts as positive where it favours this order. The model fades them out between 12 and 24 Å, and each sum is of the faded ones, though the chief couplings are given whole. In the model, parallel spins lie 11 meV per spin above this order, with the structure held.", "In the model this order is stable against every small turn, so no spiral, canting or other order lies lower.", "Moments this small change their size as they turn, which the model leaves out, so the temperatures may be wrong by a factor of two or more.", "The magnons are from linear spin-wave theory without anisotropy, and long waves travel at 64 km/s in the fastest direction. The long waves' speed in the slowest direction couldn't be settled. But the long waves depend too much on distant couplings for that to be given as a value. The higher magnons would be broadened by the electrons' spin flips. The model holds these small moments at a fixed size, so its magnons may be far off.", "The response is on a k-mesh of 972 points, with a smearing of 0.1 eV.", "A metal's distant couplings converge slowly. In our test on 142 metals of up to 16 atoms, by the force theorem, a k-mesh 1.5 times as fine, with the couplings faded out by 36 Å, changed the mean-field temperature by a median 1%. It changed those stiffnesses and magnon speeds that we would give as values by a median 3%, and one in ten by over 14%, and it reversed the order's stability against small turns in 9 of the metals.", "The remaining notes are on the crystal's structure and ground state.", "The crystal lies 25 meV per atom above another structure of this formula, one built by analogy with a form of Lu₂C, in space group R-3m.", "Only some starts reach its moments, and DFT often gives such a metal moments that the real one lacks, so this one's may not be real."]}, "run_times": {"this_property": ["r²SCAN single point (6 atoms, 192 k-points, spin-polarised, light settings): 4 s on 4 vCPUs (AMD EPYC).", "r²SCAN single point with exchange couplings (6 atoms, 972 k-points, spin-polarised): 16 min on 8 vCPUs (Intel Xeon).", "UppASD, classical Heisenberg Monte Carlo temperature scan with the model's ground state and spin waves (4 spins and 4,252 couplings per cell, supercells of some thousands of spins): 7.2 min on 4 vCPUs (AMD EPYC).", "Together these used 2.6 vCPU-hours."]}}